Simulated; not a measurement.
{"formula": "CsFeP2O7", "space_group": "P2_1/c", "property": "relaxed structure and formation energy", "method": {"name": "r²SCAN+U (U = 2.5 eV on Fe)", "program": "dft", "known_error": "On oxides and halides with a U in our tests, it missed measured formation enthalpies by 0.03 eV per atom and volumes by 1% on average. Its competing phases and elements may have used any of our builds. Put on one zero, their energies agreed within 0.13 meV per atom in nine of ten, but about one magnetic run in fifty ended in another state."}, "notes": ["A learned potential took the relaxation's first steps, and DFT finished it. No distortion of lower symmetry was looked for, except any that an order of spins or orbitals brings, so the crystal may be unstable against one.", "The hull is built from a list of measured and predicted phases of these elements, in the same method. Most of those were relaxed by a learned potential and then loosely by DFT, which in a few left the potential's cell as it was.", "The energies of the metals with a U, and of O₂, F₂ and Cl₂, each have a shift that is fitted to measured formation enthalpies.", "A label such as P1 counts that element's sites, in the structure's order.", "The formation energy is relative to bcc Cs, Fe's fitted energy, black P (measured enthalpies usually start from red P or else from white P, which lies higher) and O₂'s fitted energy.", "Our list of phases has no other structure of this formula, so none was compared.", "In our tests on oxides, the gap in r²SCAN with a U missed measured ones by 0.5 eV on average, and was about as often too wide as too narrow.", "r²SCAN+U can choose the wrong magnetic order, or give one to a crystal that really has none."], "values": {"formation_energy_eV_per_atom": -2.403, "energy_above_hull_meV_per_atom": 0, "band_gap_eV": 2.79, "gap_is_direct": true, "least_direct_gap_eV": 2.79, "density_g_per_cm3": 3.83, "volume_Å3_per_atom": 14.28, "magnetic_order": "antiferromagnetic", "kind_of_order_is_decided_in_this_method": true, "net_moment_μB_per_formula_unit": 0.0, "dimensions_of_bonding": 3, "is_polar": false, "nearest_neighbours_Å": {"P–O": 1.5, "Fe–O": 1.99, "Cs–O": 2.98}, "neighbours": {"Cs": "10 O at 2.98 to 3.41 Å [1 more O at 3.77 Å]", "Fe": "6 O at 1.99 to 2.04 Å [FeO₆ octahedron, angles 84 to 96°]", "P1 and P2": "4 O at 1.50 to 1.62 Å", "O1, O2 and O6": "1 P at 1.52 Å, 1 Fe at 2.01 to 2.04 Å (P–O–Fe 136 to 146°) and 2 Cs at 2.98 to 3.29 Å", "O3 and O5": "1 P at 1.50 to 1.51 Å, 1 Fe at 1.99 to 2.03 Å (P–O–Fe 162 to 165°) and 1 Cs at 3.23 to 3.41 Å", "O4": "2 P at 1.61 and 1.62 Å (126° apart) and 1 Cs at 3.30 Å", "O7": "1 P at 1.53 Å, 1 Fe at 2.01 Å (P–O–Fe 131°) and 1 Cs at 3.02 Å"}, "shortest_distances_of_other_pairs_Å": {"Cs–P": 3.61, "Cs–Fe": 3.93}, "lowest_mixture_of_other_formulas": [{"formula": "CsFe2P5O16", "space_group": "Pc", "share_of_atoms": 0.503, "formation_energy_eV_per_atom": -2.359, "structure_is_from": "the Materials Project"}, {"formula": "Cs7Fe7O2(PO4)8", "space_group": "P2_1/c", "share_of_atoms": 0.392, "formation_energy_eV_per_atom": -2.33}, {"formula": "CsPO3", "space_group": "P2_1/c", "share_of_atoms": 0.105, "formation_energy_eV_per_atom": -2.541, "structure_is_from": "the Materials Project"}], "energy_above_that_mixture_meV_per_atom": -36}, "measured": ["Measured at 293 K: a = 7.697 Å, b = 9.942 Å, c = 8.383 Å and β = 104.79° (European Journal of Solid State and Inorganic Chemistry 28, 493, 1991; COD 4030281). The relaxed volume is 1.3% larger. In the measured cell, the relaxed fractional coordinates put every atom within 0.15 Å of its measured place. One P atom's 4 nearest O in the measured crystal lie at a mean of 1.58 Å, and in the relaxed one the same atoms lie at a mean of 1.54 Å. Either the calculation or the measurement may be at fault, since published coordinates are often much less sure than the cell.", "Measured: volume 14.09 Å³/atom (293 K, diffraction)."], "structure": {"cell": {"a": 7.712, "b": 9.997, "c": 8.43, "beta": 104.81}, "sites": [["Cs", "4e", 0.1961, 0.2049, 0.0389], ["Fe", "4e", 0.2402, 0.6008, 0.2585], ["P", "4e", 0.1317, 0.5925, 0.8341], ["P", "4e", 0.4234, 0.6258, 0.6815], ["O", "4e", 0.0117, 0.5005, 0.2651], ["O", "4e", 0.0941, 0.7349, 0.77], ["O", "4e", 0.1584, 0.5805, 0.0164], ["O", "4e", 0.3178, 0.5465, 0.7963], ["O", "4e", 0.3183, 0.6007, 0.5068], ["O", "4e", 0.3893, 0.0665, 0.7732], ["O", "4e", 0.433, 0.7273, 0.2322]], "relaxed_in": "r²SCAN+U (U = 2.5 eV on Fe)", "before_relaxation": {"source": "a measured one from the Crystallography Open Database", "space_group": "P2_1/c", "cell": {"a": 7.697, "b": 9.942, "c": 8.383, "beta": 104.79}, "sites": [["Cs", "4e", 0.2001, 0.2075, 0.0371], ["Fe", "4e", 0.2389, 0.6032, 0.2588], ["P", "4e", 0.122, 0.591, 0.8318], ["P", "4e", 0.424, 0.6259, 0.677], ["O", "4e", 0.014, 0.506, 0.263], ["O", "4e", 0.08, 0.74, 0.756], ["O", "4e", 0.162, 0.583, 0.021], ["O", "4e", 0.316, 0.547, 0.787], ["O", "4e", 0.317, 0.602, 0.499], ["O", "4e", 0.384, 0.071, 0.777], ["O", "4e", 0.439, 0.72, 0.229]]}}, "notes_on_the_results": {"notes": ["Through its 6 O, Fe shares corners with 6 P. Through its 4 O, each P shares corners with 3 Fe and 1 P (P–O–P 126°). That count leaves out Cs.", "The relaxed crystal is itself among the listed phases, one from the Materials Project, and the Materials Project or the COD lists a sample in its space group.", "Occupations of the d shells' natural orbitals, out of 1 for each spin, with U = 2.5 eV on Fe: Fe, majority 1.00, 0.99 × 4 and minority 0.22, 0.19, 0.10 × 2, 0.08.", "The band gap is direct, at the zone-boundary point k = (0.5, 0, 0). The conduction bands are as low at the zone-boundary point k = (0, 0.5, 0), to within 0.01 eV. Here k is in the reciprocal axes of the conventional cell."]}, "run_times": {"relaxation_and_ground_state": ["The learned potential PET-OMat, first guess at the structure, which DFT may not use (44 atoms): 12 s on 4 vCPUs (Intel Xeon).", "r²SCAN+U single point, 20 runs (spin-polarised): from 13 s (44 atoms, 16 k-points, light settings) to 54 s (44 atoms, 72 k-points) on 16 vCPUs (AMD EPYC), summing to 7.9 min.", "r²SCAN+U single point (44 atoms, 16 k-points, light settings): 35 s on 4 vCPUs (AMD EPYC).", "r²SCAN+U relaxation (44 atoms, 16 k-points, spin-polarised, 7 steps): 53 s on 16 vCPUs (AMD EPYC).", "r²SCAN+U single point with band energies, 2 runs (44 atoms, 72 k-points, spin-polarised): 2.3 min (bands at 39 k-points) and 2.7 min (bands at 70 k-points) on 16 vCPUs (AMD EPYC).", "Together these used 3.7 vCPU-hours."]}}